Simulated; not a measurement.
{"formula": "Mg3In4Bi", "space_group": "C2/m", "property": "optical response and colour of a metal", "method": {"name": "r²SCAN", "program": "dft", "known_error": "In our tests on 21 metals, its reflectance near 633 nm missed the measured one by 4 percentage points in the median, but by 19 to 28 in copper, TiN and AuAl₂, and in an earlier test by 38 in VN."}, "notes": ["The spectrum is that of independent particles, without local fields or spin–orbit coupling. The free electrons' damping isn't calculated, but taken as 0.1 eV. The transitions between bands are smeared by 0.1 eV, and their lifetimes, which would smooth peaks and dips, are left out.", "A reflectance is a flat surface's at normal incidence, and the colour is that of its mirror reflection in daylight. They and ε are means over polarisations. The film is free-standing and has that mean ε, and the sunlight is AM1.5G. The sphere is far smaller than the wavelength, and a value for a range is a mean over photon energy.", "The lowest plasmon is taken as the first energy at which ε₁ rises through zero with an ε₂ under 2, or under 5 if that zero is sharp. The strongest peak of energy loss can lie far higher. Over 8 eV ε₁ often grazes zero, so the plasmon can be many eV wide, and another zero could have counted. Its energy hasn't been tested against measurement."], "structure": {"cell": {"a": 21.524, "b": 3.363, "c": 5.445, "beta": 89.16}, "sites": [["Mg", "2a", 0, 0, 0], ["Mg", "4i", 0.1282, 0, 0.588], ["In", "4i", 0.2507, 0, 0.2516], ["In", "4i", 0.3757, 0, 0.9186], ["Bi", "2d", 0, 0.5, 0.5]], "relaxed_in": "r²SCAN", "starting_structure": "a calculated one from the Alexandria database"}, "values": {"unscreened_plasma_energy_of_free_electrons_eV": 7.2, "least_unscreened_plasma_energy_over_polarisations_eV": 5.62, "polarisation_of_plasmon_and_onset": "in the direction in which the crystal conducts best", "lowest_plasmon_eV": 11.56, "interband_onset_eV": null, "reflectance_percent": {"450 nm": 83, "550 nm": 83, "633 nm": 84, "650 nm": 85}, "permittivity_at_633_nm": {"ε1": -33, "ε2": 21}, "interband_ε2": {"0.5 eV": 155, "0.75 eV": 88, "1 eV": 57, "1.25 eV": 43, "1.5 eV": 37, "2 eV": 19, "3 eV": 7.6, "5 eV": 1.6}, "plasmonic_quality_−ε1/ε2_at_633_nm": 1.6, "colour_CIELAB": {"L*": 93, "a*": 0, "b*": 0, "C*": 1}, "sunlight_absorbed_by_an_opaque_piece_percent": 16, "daylight_through_a_10_nm_film_percent": 15, "width_of_hyperbolic_range_eV": 0.0, "absorption_of_a_small_sphere_in_water_um2_per_um3": {"400 to 700 nm": 6.2, "700 to 1350 nm": 1.6}, "mean_interband_ε2_from_800_to_2500_nm": 69}, "ground_state": {"method": "r²SCAN", "program": "dft", "energy_above_hull_meV_per_atom": 93, "magnetic_order": "none"}, "notes_on_the_results": {"notes": ["The free electrons' plasma energy is 7.20 eV (8.0 along b, 7.8 at 42° from c and 5.6 at 41° from a). The plasmon is given for light polarised in the direction in which the crystal conducts best. With the transitions between bands, the lowest plasmon lies at 11.56 eV, where that polarisation's ε₁ rises through zero and ε₂, with the free electrons' part, is 0.14.", "For light polarised in the direction in which the crystal conducts best, the ε₂ of the transitions between bands is already over 1 at 0.3 eV, the lowest energy that is looked at, so no onset is given. A clear window, in which it stays under 1 just above the plasmon, is looked for only where the plasmon lies under 5 eV.", "At 633 nm, depending on the polarisation, the reflectance runs from 80 to 87%, a contrast of 7 points.", "The absorption of a small sphere of it in water has no strong, clear peak between 0.5 and 5 eV, but rises to 99 μm² per μm³ by 5 eV. The sphere's plasmon needs ε₁ near −3.5 and a small ε₂."]}, "run_times": {"this_property": ["r²SCAN single point with independent-particle optics (8 atoms, 320 k-points, 80-point k-mesh for the optics, 106 bands, k·p interpolation between the k-points): 1.9 min on 4 vCPUs (AMD EPYC)."]}}